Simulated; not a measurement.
{"formula": "Cu2Ga2Te3S", "space_group": "C2", "property": "point defect", "of": {"defect": "V on Cu's site"}, "method": {"name": "DD-RSH-CAM supercell at one k-point, with the atoms held where r²SCAN+rVV10 left them after a search in PBEsol, and corrected for its size", "program": "Our DFT code for the hybrid's energies, with VASP 6.6.1 for the search and the defect's orbitals, our DFT code for the band gap and the permittivities, our DFT code for the step to the valence-band top, and pydefect 0.10.1 for the correction", "known_error": "Only four levels of V to Ni in semiconductors were checked, which were 0.5 eV from measured ones on average and up to 1.2. Any check of this hybrid's levels against measurement, here or in the notes, used r²SCAN's step from the supercell's highest filled level to the valence-band top. None was repeated with the hybrid's own step, which is used here. That step is calculated in our DFT code. Those checks against measurement, and any on this hybrid's levels in the notes, took its energies from VASP, and weren't repeated with our DFT code's, which are used here."}, "notes": ["Charges from +4 to −4 were calculated, in a supercell of 48 atoms whose images lie 10.9 Å apart. There, at one mean-value k-point, away from Γ, VASP relaxed 54 defect structures with PBEsol, and then, with r²SCAN+rVV10, the best at each charge that the defect held. A relaxation stops, often at its first step in the second functional, once it is predicted to gain under 4 meV more in the first or 8 meV in the second, and that gain is counted. One that runs out of steps may have up to 50 meV left. The size correction (after Kumagai and Oba) uses a static permittivity of 12.4 to 13.4 by axis.", "Where V has a partly filled d or f shell, its levels are less sure, since its structures and spins come from semilocal functionals, and a hybrid too can misplace such a shell.", "Only the nearest neighbours are listed, so longer bonds may be left out.", "The remaining notes are on the crystal's structure and ground state.", "r²SCAN+rVV10 puts Cu's and Ag's filled d levels too high, so such a compound's gap is typically 0.6 to 1.1 eV too narrow, and can close."], "structure": {"cell": {"a": 12.885, "b": 5.837, "c": 5.816, "beta": 116.17}, "sites": [["Cu", "4c", 0.113, 0, 0.8357], ["Ga", "4c", 0.1194, 0.4545, 0.3866], ["Te", "2a", 0, 0.7312, 0], ["Te", "4c", 0.2495, 0.7221, 0.7656], ["S", "2b", 0, 0.2252, 0.5]], "relaxed_in": "r²SCAN+rVV10", "starting_structure": "a calculated one, made by putting other elements into a structure from the Materials Project or the Crystallography Open Database and relaxing it with the learned potential PET-OMat"}, "values": {"host_band_gap_eV": 1.81, "stable_charges": [1, 0], "transition_levels": [{"charges": "+1/0", "above_valence_band_eV": 1.72, "below_conduction_band_eV": 0.09}]}, "ground_state": {"method": "r²SCAN+rVV10", "program": "our DFT code", "energy_above_hull_meV_per_atom": 29, "magnetic_order": "none"}, "notes_on_the_results": {"notes": ["VASP then ran DD-RSH-CAM on seven of the defect's structures and on the perfect cell, with the atoms held. Those are the states that were stable in r²SCAN or might become so, with any other spin that lay lowest in PBEsol but that neither of the two could hold, and the hybrid hasn't tested any other charge. The valence-band top is the perfect cell's highest level, moved by DD-RSH-CAM's own step from its k-point to the true top, and the gap of 1.8 eV is DD-RSH-CAM's by our DFT code. These values leave out spin–orbit coupling, which narrows the ground state's gap by 0.09 eV. The step from the perfect cell's highest filled level to the valence-band top is 0.10 eV, by two DD-RSH-CAM runs in our DFT code on r²SCAN+rVV10's structures: the perfect supercell at its one k-point, and the crystal's own cell on a k-mesh. Having only one k-point shifts that level, usually downwards through the exact exchange, and counting the step from it cancels that error. DD-RSH-CAM's share of exact exchange falls from 100% at short range to 9% at long range, which is the inverse of the crystal's electronic permittivity, and is half way between at 0.4 Å. In our tests DD-RSH-CAM gives Cu₂O its measured gap, but makes those of CuCl, CuBr and CuI 0.5 to 0.8 eV too wide. Our DFT code then ran each of VASP's DD-RSH-CAM supercells again, with its own PAW files, starting from VASP's spins, and sought no other spin. The hybrid's energies and forces, the potentials for its size corrections and the perfect cell's levels are all our DFT code's. VASP's runs give only the shapes and heights of the defect's orbitals, which decide whether a state counts, and the atoms' shares of the spin.", "As the Fermi level rises through the gap, the defect's charge goes from +1 to 0. (+1/0) lies 1.72 eV above the valence-band top and 0.09 eV below the conduction-band bottom. No negative state was found to be stable in the gap (though the crossing (0/−2) lies only 0.11 eV inside the conduction band).", "Counting from the valence-band top, the study from r²SCAN+rVV10's energies, in HSE06's gap of 1.5 eV, has (+2/+1) at 0.11 eV; (+1/0) at 1.19 eV; (0/−2) at 1.47 eV. That puts (+2/+1) 1.37 eV, (+1/0) 0.29 eV and (0/−2) 0.01 eV below HSE06's conduction-band bottom.", "At a charge of +1, with three unpaired electrons and 94% of the atoms' spin on one V, it has 1 S at 2.36 Å and 3 Te at 2.70 to 2.74 Å, where Cu had 1 S at 2.27 Å and 3 Te at 2.55 to 2.59 Å, and lies 0.3 Å off the site. At a charge of 0, with four unpaired electrons and 88% of the atoms' spin on one V, it has 1 S at 2.35 Å and 3 Te at 2.71 to 2.74 Å, where Cu had 1 S at 2.27 Å and 3 Te at 2.55 to 2.59 Å, and lies 0.3 Å off the site.", "In DD-RSH-CAM some of the charge is in a band at a charge of +4, so that state is left out."]}, "run_times": {"this_property": ["Our DFT code, r²SCAN DFPT permittivity and Born charges with their ground state (8 atoms, 135 k-points, 320-point k-mesh for the density and further k-points of its own for the field's response): 3.1 min on 16 vCPUs (AMD EPYC).", "Our DFT code, RPA@r²SCAN dielectric matrix at one q-point with its ground state (8 atoms, 4 k-points, 819 empty bands, 150 eV screening cutoff): 19 s on 16 vCPUs (AMD EPYC).", "Our DFT code, DD-RSH-CAM single point (8 atoms, 75 k-points): 1.9 min on 16 vCPUs (Intel Xeon).", "Our DFT code, DD-RSH-CAM's screened stand-in single point with band energies (8 atoms, 75 k-points, bands at 2 k-points): 2.4 min on 16 vCPUs (AMD EPYC).", "Our DFT code, r²SCAN single point, 2 runs (8 atoms): 10 s (48 k-points) and 20 s (200 k-points) on 4 vCPUs (AMD EPYC).", "Our DFT code, r²SCAN single point with band energies, 2 runs (8 atoms): 8 s (5×5×5 k-mesh, bands at 4 k-points) and 17 s (135 k-points, bands at 179 k-points) on 16 vCPUs.", "Our DFT code, r²SCAN single point with band energies (8 atoms, 135 k-points, bands at 5 k-points): 18 s on 4 vCPUs (AMD EPYC).", "Our DFT code, HSE06 single point with band energies (8 atoms, 75 k-points, bands at 2 k-points): 91 s on 16 vCPUs (AMD EPYC).", "Our DFT code, r²SCAN DFPT Γ-point phonons, permittivity and Born charges with their ground state (8 atoms, 135 k-points, 320-point k-mesh for the density and further k-points of its own for the field's response): 5.6 min on 4 vCPUs (AMD EPYC 9R45).", "pydefect, finite-size charge corrections, 72 runs: 2 to 4 s each on 4 vCPUs, summing to 2.6 min.", "Our DFT code, DD-RSH-CAM single point of the perfect supercell for the step to the valence-band top (48 atoms, 1 k-point): 29 s on 16 vCPUs (Intel Xeon).", "Our DFT code, DD-RSH-CAM single point with band edges for the step to the valence-band top (8 atoms, 125 k-points): 44 s on 16 vCPUs (Intel Xeon).", "Our DFT code, DD-RSH-CAM single point of a supercell, 8 runs (48 atoms, 1 k-point): from 8.4 min to 23 min (spin-polarised) on 4 vCPUs (Intel Xeon), summing to 2.2 h.", "Its runs, timed or not, include those on the perfect crystal, and the semilocal search for the defect's structures."]}}